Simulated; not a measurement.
{"formula": "CuAlTe2", "space_group": "Pm", "property": "phonon spectrum", "method": {"name": "harmonic phonons by finite displacements in r²SCAN+rVV10", "program": "The DFT code for the forces and phonopy 4.13 for the interpolation, with our own scripts for the force constants and sums", "known_error": "In our tests of r²SCAN on insulators without moments, the highest optical frequency at Γ, without any longitudinal shift, was typically 1.3% from the measured one (91 crystals) and the entropy at 298 K 1.2% (62), with nine in ten within about 6 and 4%, but one soft polar mode was 30% too low."}, "notes": ["The force constants are from frozen waves at 8 distinct wavevectors, on a superlattice that is at least 8 Å across.", "The LO–TO splitting is from Born charges and ε∞ found by perturbation theory with r²SCAN.", "The optical frequencies at Γ are without the shift of the longitudinal modes.", "The sums over the modes are given whether or not the crystal survives to each temperature, and leave out anharmonicity and thermal expansion.", "An instability between the calculated wavevectors could be missed, as could a weak one to a uniform strain.", "The Debye temperature is that of a Debye spectrum with the same mean frequency, and can lie far from the usual one, which rests on the sound waves.", "The dispersion's lines are in the reciprocal axes of the conventional cell, and run from Γ up to the wave that doubles the primitive cell. A point with * is interpolated, which is least sure for the lowest branches, and can make a real mode imaginary. At ζ = 0 the longitudinal modes have their shift for that direction. On a superlattice under 10 Å across, a low mode with * can be off by half or more, as one was in our test of HfVGe. Here the interpolation may well make the lowest modes too soft.", "Wavevectors q are in the reciprocal axes of the conventional cell.", "The values leave out spin–orbit coupling.", "The remaining notes are on the crystal's structure and ground state.", "r²SCAN+rVV10 puts Cu's and Ag's filled d levels too high, so such a compound's gap is typically 0.6 to 1.1 eV too narrow, and can close.", "With spin–orbit coupling a gap in r²SCAN+rVV10 is usually too narrow, so it needn't be nearer the real one than the gap without."], "caution": "Some of these results are doubtful; see the notes after them.", "values": {"has_imaginary_modes": null, "highest_frequency_cm-1": 356, "optical_frequencies_at_gamma_cm-1": [20, 36, 119, 126, 145, 153, 258, 258, 351], "highest_longitudinal_frequency_at_gamma_cm-1": 356, "frequencies_at_zone_boundary_cm-1": {"q = (0, 0, 1/2)": [7, 24, 29, 34, 35, 120, 126, 146, 151, 257, 257, 354], "q = (1/2, 0, 1/2)": [13, 21, 48, 56, 95, 128, 130, 145, 159, 260, 317, 325], "q = (1/2, 0, 0)": [15, 28, 57, 65, 96, 123, 128, 144, 159, 259, 311, 318], "q = (0, 1/2, 1/2)": [18, 26, 48, 56, 98, 123, 131, 152, 155, 259, 318, 324], "q = (0, 1/2, 0)": [20, 32, 56, 64, 99, 122, 126, 152, 153, 258, 314, 315], "q = (1/2, 1/2, 0)": [58, 64, 64, 67, 122, 125, 129, 137, 153, 271, 296, 296], "q = (1/2, 1/2, 1/2)": [64, 65, 68, 73, 123, 125, 125, 135, 154, 270, 291, 292]}, "dispersion_cm-1": {"(ζ, 0, 0)": {"ζ = 0": [0, 0, 0, 20, 37, 123, 125, 146, 153, 258, 294, 351], "ζ = 1/8*": [7, 10, 21, 32, 54, 123, 126, 144, 154, 258, 297, 346], "ζ = 1/4*": [12, 24, 28, 54, 80, 122, 127, 141, 156, 258, 304, 334], "ζ = 3/8*": [14, 27, 46, 65, 94, 123, 127, 143, 158, 259, 310, 322], "ζ = 1/2": [15, 28, 57, 65, 96, 123, 128, 144, 159, 259, 311, 318]}, "(0, ζ, 0)": {"ζ = 0": [0, 0, 0, 21, 36, 119, 130, 145, 153, 258, 294, 351], "ζ = 1/8*": [7, 11, 33, 34, 47, 119, 129, 145, 153, 258, 297, 346], "ζ = 1/4*": [14, 29, 34, 54, 78, 120, 127, 145, 154, 258, 304, 334], "ζ = 3/8*": [18, 33, 46, 64, 95, 121, 126, 149, 154, 258, 311, 321], "ζ = 1/2": [20, 32, 56, 64, 99, 122, 126, 152, 153, 258, 314, 315]}, "(0, 0, ζ)": {"ζ = 0": [0, 0, 0, 20, 36, 119, 125, 145, 153, 258, 258, 356], "ζ = 1/8*": [3, 8, 13, 22, 36, 119, 125, 145, 153, 258, 258, 356], "ζ = 1/4*": [6, 16, 25, 25, 36, 119, 126, 146, 152, 257, 258, 355], "ζ = 3/8*": [7, 22, 28, 32, 35, 120, 126, 146, 152, 257, 257, 354], "ζ = 1/2": [7, 24, 29, 34, 35, 120, 126, 146, 151, 257, 257, 354]}}, "density_of_states": {"bin_width_cm-1": 20, "percent_of_modes": [3, 9, 14, 9, 4, 4, 15, 16, 0, 0, 0, 0, 2, 6, 6, 7, 3, 1]}, "mean_frequency_cm-1": 142, "mean_frequency_by_element_cm-1": {"Cu": 100, "Al": 267, "Te": 101}, "debye_temperature_of_the_mean_frequency_K": 273, "widest_gap_cm-1": 98, "branch_groups": [{"branches": 9, "range_cm-1": [0, 159], "kinetic_energy_percent": {"Te": 63, "Cu": 33}}, {"branches": 3, "range_cm-1": [257, 356], "kinetic_energy_percent": {"Al": 87, "Te": 12}}], "zero_point_energy_meV_per_atom": 26.4, "vibrational_free_energy_meV_per_atom": {"50 K": 25, "100 K": 17, "200 K": -10, "298 K": -49, "600 K": -209, "1000 K": -482}, "vibrational_entropy_J_per_K_mol_atoms": {"50 K": 9.0, "100 K": 18.9, "200 K": 32.9, "298 K": 42.0, "600 K": 59.0, "1000 K": 71.6}, "isochoric_heat_capacity_J_per_K_mol_atoms": {"50 K": 11.1, "100 K": 17.5, "200 K": 22.2, "298 K": 23.6, "600 K": 24.6, "1000 K": 24.8}, "isochoric_specific_heat_at_298_K_J_per_g_K": 0.273, "mean_on_site_force_constant_N_per_m": {"Cu": 46, "Al": 123, "Te": 109}, "rms_displacement_along_one_axis_at_298_K_Å": null, "rms_displacement_along_one_axis_at_0_K_Å": null, "rms_displacement_by_axis_at_298_K_Å": null}, "measured": ["Measured on CuAlTe2 (chalcopyrite, I-42d): Debye temperature 303 K."], "structure": {"cell": {"a": 4.091, "b": 4.085, "c": 6.309, "beta": 90.81}, "sites": [["Cu", "1a", 0, 0, 0], ["Al", "1b", 0.4561, 0.5, 0.9987], ["Te", "1a", 0.4845, 0, 0.7301], ["Te", "1b", 0.9565, 0.5, 0.2677]], "relaxed_in": "r²SCAN+rVV10", "starting_structure": "a calculated one from the Alexandria database"}, "ground_state": {"method": "r²SCAN+rVV10", "program": "dft", "energy_above_hull_meV_per_atom": 55, "magnetic_order": "none"}, "notes_on_the_results": {"notes": ["No mode is imaginary at the wavevectors that were calculated. Between them the interpolation dips to 6i cm⁻¹ in a few modes, which is probably its own error.", "The mode of 7 cm⁻¹ at q = (0, 0, 1/2) is within the calculation's noise of zero, and so might be imaginary.", "The zone's boundary is listed only where a wave doubles the cell. The softest mode there has 60% of its kinetic energy on Te and 39% on Cu, and moves the atoms mostly along b. Cu moves furthest.", "The displacements are unsettled and may be far off, and the sums at 50 to 200 K are less sure than the rest, since they rest on the longest waves, which the interpolation makes too soft.", "The remaining notes are on the crystal's structure and ground state.", "The crystal lies 55 meV per atom above another structure of this formula, a measured one (COD 1542203) in space group I-42d."]}, "run_times": {"this_property": ["r²SCAN+rVV10 single point, 17 runs (4 atoms, 256 k-points): 12 to 16 s each on 4 vCPUs (AMD EPYC), summing to 4.2 min.", "r²SCAN+rVV10 single point, 48 runs (8 atoms, 128 k-points): 8 to 11 s each on 16 vCPUs (AMD EPYC), summing to 8.1 min.", "r²SCAN DFPT permittivity and Born charges with their ground state (4 atoms, 216 k-points, 1,000-point k-mesh for the density and further k-points of its own for the field's response): 34 s on 16 vCPUs (AMD EPYC).", "phonopy, phonon spectrum and thermal properties from given force constants (4 atoms): 1 s on 4 vCPUs (Intel Xeon).", "phonopy, phonon density of states from given force constants (4 atoms): 1 s on 4 vCPUs (Intel Xeon).", "phonopy, phonon dispersion from given force constants (4 atoms): 1 s on 4 vCPUs (Intel Xeon).", "Together these used 2.6 vCPU-hours."]}}